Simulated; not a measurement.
{"formula": "CrPt9Ga2", "space_group": "P4/mmm", "property": "electric field gradients and quadrupole couplings", "method": {"name": "r²SCAN", "program": "dft", "known_error": "These runs use the DFT code's usual PAW data, as the ground state did."}, "notes": ["The gradients are for atoms at rest. Vzz is the tensor's principal value of largest size. A coupling is the size of eQVzz/h, for the isotope's tabulated quadrupole moment Q (Stone, IAEA, INDC(NDS)-0833, 2021). A site's number counts its element's sites in the structure's order.", "Spin–orbit coupling is left out, which can move the gradients at and beside Pt. In our tests it moved some heavy elements' by next to nothing, and Bi's in Bi₂Se₃ by over half.", "The gradients are those of the magnetic state, whose order, uneven filling of the orbitals or slight distortion can give a site a gradient or an asymmetry that the structure's symmetry forbids. Where it makes a site's atoms differ, the largest is given. An NQR line leaves out the hyperfine field of that order, which would split it.", "The remaining notes are on the crystal's structure and ground state.", "r²SCAN puts the magnetic metals Cr, Fe and Co too low in energy beside many of their compounds, so one that has been made can seem unstable, most of all where that element is among its competing phases.", "r²SCAN can give a metal moments that are too large, or that the real one lacks, and can choose the wrong order."], "caution": "Some of these results are doubtful; see the notes after them.", "structure": {"cell": {"a": 3.912, "c": 11.678}, "sites": [["Cr", "1a", 0, 0, 0], ["Pt", "1c", 0.5, 0.5, 0], ["Pt", "2e", 0, 0.5, 0.5], ["Pt", "2h", 0.5, 0.5, 0.3328], ["Pt", "4i", 0, 0.5, 0.1654], ["Ga", "2g", 0, 0, 0.3344]], "relaxed_in": "r²SCAN", "starting_structure": "a calculated one from the Alexandria database"}, "values": {"sites": {"Cr": {"Vzz_1e21_V_per_m2": null}, "Pt1": {"Vzz_1e21_V_per_m2": -4.34, "asymmetry": 0.0, "Vzz_axis": "along c"}, "Pt2": {"Vzz_1e21_V_per_m2": -14.9, "asymmetry": 0.12, "Vzz_axis": "at right angles to c"}, "Pt3": {"Vzz_1e21_V_per_m2": -11.9, "asymmetry": 0.0, "Vzz_axis": "along c"}, "Pt4": {"Vzz_1e21_V_per_m2": -7.99, "asymmetry": 0.09, "Vzz_axis": "at right angles to c"}, "Ga": {"Vzz_1e21_V_per_m2": -0.01}}}, "ground_state": {"method": "r²SCAN", "program": "dft", "energy_above_hull_meV_per_atom": 20, "magnetic_order": "ferromagnetic", "kind_of_order_is_decided_in_this_method": false}, "notes_on_the_results": {"notes": ["In 10²¹ V/m², Vzz comes out as +0.6 (asymmetry 0.00) at Cr. That isn't given as a value, since it changes much with the k-points.", "At Pt1, a coarser mesh of k-points changes the gradient by 19%.", "By Löwdin's projections in the DFT code, Pt2's d orbitals hold 8.96 electrons, and dxy + dx²−y² − (dxz + dyz)/2 − dz² is +0.04, with z along the axis of Vzz; Pt3's d orbitals hold 8.96 electrons, and dxy + dx²−y² − (dxz + dyz)/2 − dz² is +0.05, with z along the axis of Vzz; Pt4's d orbitals hold 8.96 electrons, and dxy + dx²−y² − (dxz + dyz)/2 − dz² is +0.06, with z along the axis of Vzz. These counts move charge from anions to cations, so they compare only between sites with like neighbours, and to about 0.03 electron. A positive imbalance makes Vzz more positive, but uneven p orbitals, which aren't counted, often outweigh it.", "The gradient at Pt1, Pt2, Pt3 and Pt4 is what is left of large parts that cancel.", "At Ga, a coarser mesh of k-points may change the gradient by up to a quarter, or by 0.04 × 10²¹ V/m² where it is small.", "We haven't compared a gradient at Pt1, Pt2, Pt3 and Pt4 with measurement, so the known error doesn't cover it.", "At Ga the asymmetry comes out as 0.00, and 69Ga's coupling and highest NQR line as 0.045 and 0.022 MHz. Only Vzz is given as a value, and it shows only that the gradient is near zero, since in a metal so small a one may be mostly the k-mesh's noise.", "The remaining notes are on the crystal's structure and ground state.", "The magnetic order is undecided, since the lowest states are too close to rank with confidence."]}, "run_times": {"this_property": ["r²SCAN single point with electric field gradients (12 atoms, 1,024 k-points, spin-polarised): 1.9 min on 16 vCPUs (Intel Xeon).", "r²SCAN single point with electric field gradients on a coarser k-mesh as a check (12 atoms, 486 k-points, spin-polarised): 3.5 min on 4 vCPUs (Intel Xeon).", "r²SCAN single point (12 atoms, 648 k-points, spin-polarised): 30 s on 16 vCPUs (AMD EPYC).", "Together these used 52 vCPU-minutes."]}}